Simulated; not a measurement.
{"formula": "K4Y3UTe8", "space_group": "R-3m", "property": "relaxed structure and formation energy", "method": {"name": "r²SCAN+rVV10", "program": "dft", "known_error": "On compounds of Pa to Cm in our tests, with or without rVV10, it missed over 50 measured formation enthalpies by 0.07 to 0.08 eV per atom and 147 volumes by 2.2% on average. Its competing phases and elements may have used any of our builds. Put on one zero, their energies agreed within 0.13 meV per atom in nine of ten, but about one magnetic run in fifty ended in another state."}, "notes": ["A learned potential took the relaxation's first steps, and DFT finished it. No distortion of lower symmetry was looked for, except any that an order of spins or orbitals brings, so the crystal may be unstable against one.", "The values with spin–orbit coupling rest on a further run, with no atom moved and the spins started along c. All the others leave it out. With Pa to Cm we haven't tested the coupling's effect on the formation energy against measurement, and it can differ much between functionals and between programs.", "The hull is built from a list of measured and predicted phases of these elements, in the same method. Most of those were relaxed by a learned potential and then loosely by DFT, which in a few left the potential's cell as it was.", "In our tests the cohesive energies of 22 transition metals missed by 0.4 eV per atom on average, and a compound carries its elements' errors in proportion.", "In our tests the cohesive energies of Th to Cm missed by up to 1 eV per atom.", "A label such as K1 counts that element's sites, in the structure's order.", "The formation energy is relative to bcc K, hcp Y (ferromagnetic in r²SCAN+rVV10, unlike the real metal; the moments lower that metal by about 40 meV per Y atom), α-U and trigonal Te.", "Our list of phases has no other structure of this formula, so none was compared.", "A partly filled 5f shell has several states in r²SCAN, and a calculation can end in one that is up to 0.1 eV per atom above the lowest, with another gap and another ranking of the magnetic orders.", "The moments on uranium are the spins alone, without the orbital moment, which opposes the spin and is usually as large or larger. The real moments on uranium, and their order, may be quite different, or they may vanish.", "Uranium has no stable isotope, so this crystal is radioactive.", "Its two gaps alone don't show whether spin–orbit coupling has inverted the bands.", "With spin–orbit coupling a gap in r²SCAN+rVV10 is usually too narrow, unless the bands are inverted, so it needn't be nearer the real one than the gap without.", "r²SCAN+rVV10 can choose the wrong magnetic order, or give one to a crystal that really has none."], "caution": "Some of these results are doubtful; see the notes after them.", "structure": {"cell": {"a": 8.997, "c": 24.31}, "sites": [["K", "3a", 0, 0, 0], ["K", "9e", 0.5, 0, 0], ["Y", "9d", 0.5, 0, 0.5], ["U", "3b", 0, 0, 0.5], ["Te", "6c", 0, 0, 0.237], ["Te", "18h", 0.1635, 0.8365, 0.0953]], "relaxed_in": "r²SCAN+rVV10", "before_relaxation": {"source": "a calculated one from the Alexandria database", "space_group": "R-3m", "cell": {"a": 9.018, "c": 24.754}, "sites": [["K", "3a", 0, 0, 0], ["K", "9e", 0.5, 0, 0], ["Y", "9d", 0.5, 0, 0.5], ["U", "3b", 0, 0, 0.5], ["Te", "6c", 0, 0, 0.2363], ["Te", "18h", 0.1651, 0.8349, 0.0967]]}}, "values": {"formation_energy_eV_per_atom": -1.56, "energy_above_hull_meV_per_atom": 2, "cohesive_energy_eV_per_atom": 4.23, "band_gap_eV": 0.39, "density_g_per_cm3": 4.92, "volume_Å3_per_atom": 35.5, "magnetic_order": "ferromagnetic", "kind_of_order_is_decided_in_this_method": false, "net_moment_μB_per_formula_unit": 3.0, "formation_energy_with_spin_orbit_eV_per_atom": -1.544, "band_gap_with_spin_orbit_eV": 0.21, "dimensions_of_bonding": 3, "is_polar": false, "nearest_neighbours_Å": {"Y–Te": 3.1, "U–Te": 3.17, "K–Te": 3.44}, "neighbours": {"K1": "6 Te at 3.44 Å [KTe₆ octahedron, angles 80 to 100°]", "K2": "6 Te at 3.50 Å [KTe₆ octahedron, angles 80 to 100°]", "Y": "6 Te (4 at 3.10 and 2 at 3.11 Å) [YTe₆ octahedron]", "U": "6 Te at 3.17 Å [UTe₆ octahedron]", "Te1": "3 Y at 3.11 Å and 3 K at 3.50 Å", "Te2": "2 Y at 3.10 Å, 1 U at 3.17 Å and 3 K (1 at 3.44 and 2 at 3.50 Å)"}, "lowest_mixture_of_other_formulas": [{"formula": "KYTe2", "space_group": "R-3m", "share_of_atoms": 0.75, "formation_energy_eV_per_atom": -1.666, "structure_is_from": "the Materials Project"}, {"formula": "KUTe2", "space_group": "R-3m", "share_of_atoms": 0.25, "formation_energy_eV_per_atom": -1.249, "structure_is_from": "Alexandria"}], "energy_above_that_mixture_meV_per_atom": 2}, "notes_on_the_results": {"notes": ["Through its 6 Te, Y shares edges with 4 Y and 2 U. Through its 6 Te, U shares edges with 6 Y. That count leaves out K.", "The magnetic order is undecided, since the lowest states are too close to rank with confidence. The spins lie 9.0 Å or more apart and hardly couple, so they would be paramagnetic at all but the lowest temperatures.", "Whether the band gap is direct is left open, since the calculated cell is nearly 4 copies of a smaller one, whose bands it folds together.", "In r²SCAN+rVV10, a gap as narrow as this crystal's is often half the real one, or less."]}, "run_times": {"relaxation_and_ground_state": ["The learned potential PET-OMat, first guess at the structure, which DFT may not use (16 atoms): 6 s on 4 vCPUs (AMD EPYC).", "r²SCAN+rVV10 single point, 4 runs (16 atoms, spin-polarised): from 2.0 min (36 k-points, light settings) to 7.3 min (16 k-points) on 4 vCPUs (Intel Xeon), summing to 14 min.", "r²SCAN+rVV10 single point, 4 runs (spin-polarised): from 29 s (32 atoms, 16 k-points, light settings) to 2.9 min (16 atoms, 128 k-points) on 16 vCPUs, summing to 5.6 min.", "r²SCAN+rVV10 relaxation, 4 runs (spin-polarised): from 2.1 min (16 atoms, 50 k-points, 6 steps) to 2.8 min (32 atoms, 49 k-points, 2 steps) on 16 vCPUs, summing to 10 min.", "r²SCAN+rVV10 single point (16 atoms, 25 k-points, light settings): 20 s on 4 vCPUs (Intel Xeon).", "r²SCAN+rVV10 single point with band energies, 4 runs (16 atoms, spin-polarised): from 46 s (98 k-points, bands at 3 k-points) to 2.4 min (25 k-points, bands at 10 k-points) on 16 vCPUs, summing to 6.0 min.", "r²SCAN+rVV10+SOC single point with band energies, 2 runs (16 atoms, 25 k-points): 2.9 min (bands at 10 k-points) and 17 min (with a search for the band edges over many further k-points) on 16 vCPUs (Intel Xeon).", "Together these used 12 vCPU-hours."]}}